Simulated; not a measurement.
{"formula": "FeTiTe", "space_group": "F-43m", "property": "second-order optical susceptibility", "method": {"name": "r²SCAN perturbation theory to third order, for the electrons at low frequency with the ions held", "program": "The DFT code, with our own scripts for the figures over directions", "known_error": "In our tests on CdTe, ZnGeP₂, GaAs and ZnO, whose gaps in r²SCAN are under 1.5 eV, the largest entries were 1.2, 1.2, 1.35 and 3.2 times those measured with infrared light (ZnO's by Zu et al., arXiv:2304.14532), and a smaller entry was far rougher."}, "notes": ["The response has local fields but no excitons, and keeps r²SCAN's own gap, which is about 1.3 eV on its k-mesh, though a mesh can miss the band edges.", "d is half of χ⁽²⁾, in Voigt's notation with x, y and z along a, b and c. Symmetry, and Kleinman's at low frequency, gives the entries that aren't listed, and all change sign in the inverted crystal.", "A powder's d is Kurtz and Perry's root mean square over orientations, which ignores phase matching. The largest d is a size, without its sign.", "A direction in square brackets is a lattice vector's.", "The values leave out spin–orbit coupling.", "The remaining notes are on the crystal's structure and ground state.", "The gap in r²SCAN is typically 20 to 30% too narrow, by our tests.", "r²SCAN puts the magnetic metals Cr, Fe and Co too low in energy beside many of their compounds, so this crystal's energy above the hull may be too high."], "values": {"powder_d_pm_per_V": 33.5, "largest_d_with_pump_and_harmonic_polarised_alike_pm_per_V": 45.8, "light_polarised_for_that_d": "along [111]", "d_pm_per_V": {"d14": -39.7}, "refractive_index": 4.384, "miller_ratio_pm_per_V": 0.006}, "structure": {"cell": {"a": 5.844}, "sites": [["Fe", "4a", 0, 0, 0], ["Ti", "4c", 0.25, 0.25, 0.25], ["Te", "4d", 0.75, 0.75, 0.75]], "relaxed_in": "r²SCAN", "starting_structure": "a calculated one from the Materials Project"}, "ground_state": {"method": "r²SCAN", "program": "dft", "energy_above_hull_meV_per_atom": 150, "magnetic_order": "none"}, "notes_on_the_results": {"notes": ["Miller's ratio is the powder's d over the cube of the mean linear susceptibility. The run bounds its own numerical error at 0.17 pm/V in an entry of d."]}, "run_times": {"this_property": ["r²SCAN DFPT Raman tensors and χ⁽²⁾ with their ground state (3 atoms, 6×6×6 k-mesh, further k-points of its own for the field's response): 13 s on 16 vCPUs (AMD EPYC)."]}}